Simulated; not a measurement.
{"formula": "PbS", "space_group": "Fm-3m", "property": "point defect", "of": {"defect": "S on Pb's site"}, "method": {"name": "HSE06 supercell at one k-point, with the atoms relaxed from where r²SCAN+rVV10 left them after a search in PBEsol, and corrected for its size, with r²SCAN+rVV10's changes of energy in a larger supercell of 128 atoms", "program": "VASP 6.6.1, with our DFT code for the band gap and the permittivities, and pydefect 0.10.1 for the correction", "known_error": "This sort of defect wasn't checked systematically, but donors' levels deeper than 0.1 eV were 0.3 eV from measured ones on average, and anion vacancies' 0.5 eV; those tests had no larger supercell and no relaxation in the hybrid."}, "notes": ["Charges from +2 to 0 were calculated, in a supercell of 54 atoms whose images lie 12.6 Å apart. There, at one mean-value k-point, away from Γ, VASP relaxed eight defect structures with PBEsol, and then, with r²SCAN+rVV10, the best at each charge that the defect held. A relaxation stops, often at its first step in the second functional, once it is predicted to gain under 4 meV more in the first or 8 meV in the second, and that gain is counted. One that runs out of steps may have up to 50 meV left. The size correction (after Kumagai and Oba) uses a static permittivity of over 200.", "The remaining notes are on the crystal's structure and ground state.", "The ground state's two gaps alone don't show whether spin–orbit coupling has inverted the bands.", "Without spin–orbit coupling, the gap in r²SCAN+rVV10 of a compound of Pb, Bi or Po can be far wider than the real one, as it is in PbTe and Bi₂Te₃.", "With spin–orbit coupling a gap in r²SCAN+rVV10 is usually too narrow, unless the bands are inverted, so it needn't be nearer the real one than the gap without."], "caution": "Some of these results are doubtful; see the notes after them.", "structure": {"cell": {"a": 5.941}, "sites": [["Pb", "4a", 0, 0, 0], ["S", "4b", 0.5, 0.5, 0.5]], "relaxed_in": "r²SCAN+rVV10", "starting_structure": "a measured one from the Crystallography Open Database"}, "values": {"host_band_gap_eV": 0.81, "stable_charges": [0], "further_charges_may_be_stable": true, "transition_levels": []}, "ground_state": {"method": "r²SCAN+rVV10", "program": "our DFT code", "energy_above_hull_meV_per_atom": 0, "magnetic_order": "none"}, "notes_on_the_results": {"notes": ["VASP then relaxed the perfect cell and three of the defect's structures in HSE06, on the same lattice but without dispersion forces. The perfect cell's atoms hardly moved. The valence-band top is the perfect cell's highest level, moved by r²SCAN's step from its k-point to the true top, and the gap of 0.8 eV is HSE06's by our DFT code. These values leave out spin–orbit coupling, which narrows the ground state's gap by 0.48 eV.", "With r²SCAN+rVV10, VASP also relaxed the states that are stable or nearly so in a larger supercell, of 128 atoms whose images lie 16.8 Å apart, and corrected them likewise. That changed their energies by +0.47 eV at +2, +0.34 eV at +1 and +0.27 eV at 0. HSE06 wasn't run in that cell, and its energies at those charges are given the same changes.", "The defect is neutral at every Fermi level, with no level found in the gap. No positive state was found to be stable in the gap (though the crossing (+1/0) lies only 0.01 eV inside the valence band). No negative state was found to be stable in the gap.", "Counting from the valence-band top, the study from r²SCAN+rVV10's energies, in the same gap, has no level in the gap.", "At a charge of 0, it has 2 S at 2.05 to 2.08 Å, where Pb had 6 S at 2.97 Å, and lies 1.0 Å off the site.", "At a charge of +2 it can rearrange, but the best such structure that was found misses being stable by 0.25 eV where it comes nearest: it has 3 S at 2.00 to 3.14 Å, where Pb had 6 S at 2.97 Å, and lies 0.7 Å off the site.", "The defect's own relaxation in HSE06 gained 0.04 eV at +2, 0.04 eV at +1 and 0.04 eV at 0.", "No run was made at a negative charge, since the search stops where PBEsol shows no level of the defect's own for more electrons, so such a state isn't ruled out. Not every starting structure settled in the search for a distortion that traps an electron at a charge of +2, so a lower state at a charge of +1 may have been missed.", "Places off the site weren't searched at a charge of +2, and so small an ion may lie lower at one. Only the nearest neighbours are listed, so longer bonds may be left out."]}, "run_times": {"this_property": ["Our DFT code, r²SCAN single point, 2 runs (2 atoms): 3 s (6×6×6 k-mesh) and 3 s (9×9×9 k-mesh) on 4 vCPUs.", "Our DFT code, r²SCAN single point with band energies, 3 runs (2 atoms): from 2 s (432 k-points, bands at 12 k-points) to 4 s (7×7×7 k-mesh, bands at 4 k-points) on 4 vCPUs (AMD EPYC), summing to 10 s.", "Our DFT code, HSE06 single point with band energies (2 atoms, 7×7×7 k-mesh, bands at 1 k-point): 10 s on 16 vCPUs (AMD EPYC).", "Our DFT code, r²SCAN DFPT Γ-point phonons, permittivity and Born charges with their ground state (2 atoms, 9×9×9 k-mesh, 9×9×9 k-mesh for the density and further k-points of its own for the field's response): 24 s on 4 vCPUs (AMD EPYC).", "Our DFT code, r²SCAN DFPT Γ-point phonons with their ground state (2 atoms, 14×14×14 k-mesh): 8 s on 16 vCPUs (AMD EPYC).", "pydefect, finite-size charge corrections, 10 runs: 2 s each on 4 vCPUs (AMD EPYC), summing to 20 s.", "Its runs, timed or not, include those on the perfect crystal, and the semilocal search for the defect's structures."]}}